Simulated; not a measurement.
{"formula": "CuSnSbO6", "space_group": "P4_2nm", "property": "magnetic ground state among collinear orders", "method": {"name": "r²SCAN", "program": "dft", "known_error": "On insulators without a U in our tests, it told rightly whether a magnet has a net moment or is an antiferromagnet in 124 of 135, missed measured ordered moments by 0.4 μB on average, and gave an order to 9 of 22 that really have none."}, "notes": ["The moments are spins alone, and a site's is that within a sphere whose radius is about 0.4 of its atom's shortest bond.", "A label such as O1 counts that element's sites, in the structure's order.", "The values with spin–orbit coupling rest on a further run, with no atom moved and the spins started along c. All the others leave it out."], "caution": "Some of these results are doubtful; see the notes after them.", "values": {"magnetic_order": "antiferromagnetic", "kind_of_order_is_decided_in_this_method": true, "net_moment_μB_per_formula_unit": 0.0, "site_moments_μB": {"Cu": [1.05, -1.05], "O1": [0.13, -0.13], "O2": [0.09, -0.09], "O3": [0.13, -0.13]}, "with_spin_orbit": {"sizes_of_spin_moments_μB": {"Cu": 1.05}}, "without_it_on_the_same_k_points": {"sizes_of_spin_moments_μB": {"Cu": 1.05}}, "list_of_orders": [{"order": "the ground state's order (spins opposed in half of the Cu–Cu pairs at 4.65 Å and half at 5.69 Å)", "energy_meV_per_magnetic_atom": -37}, {"order": "parallel spins", "energy_meV_per_magnetic_atom": 0}, {"order": "spins opposed in none of the Cu–Cu pairs at 4.65 Å and half at 5.69 Å", "energy_meV_per_magnetic_atom": 7.2}, {"order": "spins opposed in all of the Cu–Cu pairs at 4.65 Å and half at 5.69 Å", "energy_meV_per_magnetic_atom": 7.5}]}, "structure": {"cell": {"a": 4.648, "c": 9.3}, "sites": [["Cu", "2a", 0, 0, 0], ["Sn", "2a", 0, 0, 0.3324], ["Sb", "2a", 0, 0, 0.6663], ["O", "4c", 0.1881, 0.1881, 0.8325], ["O", "4c", 0.1974, 0.1974, 0.5044], ["O", "4c", 0.1969, 0.1969, 0.1627]], "relaxed_in": "r²SCAN", "starting_structure": "a calculated one from the Alexandria database"}, "ground_state": {"method": "r²SCAN", "program": "dft", "energy_above_hull_meV_per_atom": 28}, "notes_on_the_results": {"notes": ["By their coarse meshes of k-points, the list's energies can be several meV off.", "Spins are opposed in half of the Cu–Cu pairs at 4.65 Å and in half at 5.69 Å. The spins form (100) layers 2.3 Å apart, two up and two down.", "This is the lowest state found from eight collinear starts. The list's distances and energies, per Cu, are from rougher runs with fewer k-points, on the structure relaxed from parallel spins. With the full k-points, and relaxed only where that promised a gain, this state lies 37 meV per Cu below parallel spins. The list leaves out further states, from +15.5 up.", "Without a U, the gap in r²SCAN of a compound with moments on an open d shell can be several times too narrow."]}}